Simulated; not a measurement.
{"formula": "ZnMnTe2", "space_group": "R3m", "property": "magnetic ordering temperature, exchange couplings and magnons", "method": {"name": "r²SCAN linear response, with a classical Monte Carlo", "program": "The DFT code and UppASD 6.0.2", "known_error": "On insulators it came within a fifth of the measured ordering temperature for 10 of 16 in our first test, but within a quarter for only 3 of 11 in a second, where it gave 0.5 to 5 times the measured one."}, "notes": ["These values belong to the calculated collinear order, which may well not be the real one, and another order would have others.", "The spins are turned slightly, with all the electrons free to relax, and the energy is mapped on E = −Σ J e·e over pairs of unit vectors, so a positive J favours parallel spins.", "The response is on a k-mesh of 80 points, with 92 empty bands and a smearing of 0.05 eV.", "The model leaves out anisotropy, which can hold a collinear order against a small gain.", "The Curie–Weiss temperature is much rougher than an ordering temperature, and can have the wrong sign where couplings compete.", "A coupling's neighbours are the number of such pairs that an atom of its first site has, on average.", "With the same couplings, quantum spins S would have mean-field and Curie–Weiss temperatures (S + 1)/S times as large as these classical ones.", "For Cr, Mn, Fe and Ni, r²SCAN's couplings are about 1.1 to 1.7 times too strong (judging by Alaei et al., arXiv:2504.15764). Classical spins order too low, which partly hides that in the temperature.", "The values leave out spin–orbit coupling.", "The remaining notes are on the crystal's structure and ground state.", "A non-collinear magnetic order, of which none was calculated, may be lower.", "Without a U, the gap in r²SCAN+rVV10 of a compound with moments on an open d shell can be several times too narrow.", "With spin–orbit coupling a gap in r²SCAN+rVV10 is usually too narrow, so it needn't be nearer the real one than the gap without.", "r²SCAN+rVV10 can choose the wrong magnetic order, or give one to a crystal that really has none."], "caution": "Some of these results are doubtful; see the notes after them.", "structure": {"cell": {"a": 4.35, "c": 21.595}, "sites": [["Zn", "3a", 0, 0, 0], ["Mn", "3a", 0, 0, 0.499], ["Te", "3a", 0, 0, 0.3731], ["Te", "3a", 0, 0, 0.8777]], "relaxed_in": "r²SCAN+rVV10", "starting_structure": "a calculated one from the Alexandria database"}, "values": {"neel_temperature_K": null, "mean_field_temperature_K": null, "curie_weiss_temperature_K": -397, "model_keeps_the_order": false, "magnon_bandwidth_meV": null, "mean_spins_with_what_they_induce_μB": {"Mn": 4.87}, "chief_couplings": [{"pair": "Mn–Mn", "distance_Å": 4.35, "neighbours": 6, "spins": "67% opposed", "J_meV": -16.0}, {"pair": "Mn–Mn", "distance_Å": 7.62, "neighbours": 6, "spins": "33% opposed", "J_meV": -0.5}, {"pair": "Mn–Mn", "distance_Å": 8.78, "neighbours": 6, "spins": "opposed", "J_meV": -0.9}]}, "ground_state": {"method": "r²SCAN+rVV10", "program": "dft", "energy_above_hull_meV_per_atom": 26, "magnetic_order": "antiferromagnetic"}, "notes_on_the_results": {"notes": ["In this calculation it is an insulator.", "All of one atom's couplings add up to: Mn +32.2 meV. In such a sum each counts as positive where it favours this order. The model fades them out between 7 and 14 Å, and each sum is of the faded ones, though the chief couplings are given whole. Pairs that the crystal's symmetry relates have different couplings in this order, which no Heisenberg model on a rigid lattice would give. One cause may be that the order strains the cell, so that the pairs' lengths differ from those listed by up to 0.02 Å. The couplings are therefore averaged, and then add up to: Mn +34.7 meV. In the model, parallel spins lie 69 meV per spin above this order, with the structure held.", "Cooled in UppASD, the model ends in a spiral or canted state, 7.8 meV per spin below this order. That gain is 31.1% of the cooled state's energy. In that state the Mn–Mn pairs at 4.35 Å that are parallel in this order have a mean cosine of −0.43, and the Mn–Mn pairs at 4.35 Å that are opposed in this order have a mean cosine of −0.54. That is for the averaged couplings. With those that were calculated, a small turn lowers this order's energy markedly, so a canted state or another order may lie lower.", "In a classical Monte Carlo (UppASD) the cooled state orders at 65 K, against 194 K in mean field. Since that state isn't the collinear order that was calculated, neither of its temperatures is given as a value. Couplings from small turns may not hold so far from the calculated order, so they suggest only that turning some spins would lower it. In one direction its order has next to no stiffness, since its layers or chains are hardly coupled or since couplings cancel, and a lone layer or chain of such spins never quite orders. So the Monte Carlo's figure is only an estimate: the temperature at which the order spreads across the finite sample that was simulated, or across one of its layers. Whether and where the real crystal orders would depend on its anisotropy and on quantum fluctuations, which are left out.", "The remaining notes are on the crystal's structure and ground state.", "In its magnetic order, a distortion strains the crystal by up to 0.4%, which is averaged out in the structure that is given."]}, "run_times": {"this_property": ["r²SCAN single point (8 atoms, 72 k-points, spin-polarised, light settings): 11 s on 4 vCPUs (AMD EPYC).", "r²SCAN single point with exchange couplings (8 atoms, 80 k-points, spin-polarised): 2.8 min on 16 vCPUs (AMD EPYC).", "UppASD, classical Heisenberg Monte Carlo temperature scan with the model's ground state (2 spins and 90 couplings per cell, supercells of some thousands of spins): 73 s on 16 vCPUs (AMD EPYC).", "Together these used 65 vCPU-minutes."]}}